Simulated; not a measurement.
{"formula": "LaScS3", "space_group": "Pnma", "property": "relaxed structure and formation energy", "method": {"name": "r²SCAN", "program": "dft", "known_error": "On compounds other than oxides and halides in our tests, it missed measured formation enthalpies by 0.06 eV per atom and volumes by 1.6% on average. Its competing phases and elements may have used any of our builds. Put on one zero, their energies agreed within 0.13 meV per atom in nine of ten, but about one magnetic run in fifty ended in another state."}, "notes": ["A learned potential took the relaxation's first steps, and DFT finished it. No distortion of lower symmetry was looked for, except any that an order of spins or orbitals brings, so the crystal may be unstable against one.", "The hull is built from a list of measured and predicted phases of these elements, in the same method. Most of those were relaxed by a learned potential and then loosely by DFT, which in a few left the potential's cell as it was.", "In our tests the cohesive energies of 22 transition metals missed by 0.4 eV per atom on average, and a compound carries its elements' errors in proportion.", "A label such as S1 counts that element's sites, in the structure's order.", "The formation energy is relative to double hcp La, hcp Sc (ferromagnetic in r²SCAN, unlike the real metal; the moments lower that metal by about 40 meV per Sc atom) and orthorhombic S₈."], "caution": "Some of these results are doubtful; see the notes after them.", "structure": {"cell": {"a": 8.124, "b": 3.952, "c": 13.515}, "sites": [["La", "4c", 0.0825, 0.25, 0.1735], ["Sc", "4c", 0.3393, 0.25, 0.9457], ["S", "4c", 0.1924, 0.25, 0.7836], ["S", "4c", 0.3413, 0.25, 0.5149], ["S", "4c", 0.481, 0.25, 0.113]], "relaxed_in": "r²SCAN", "before_relaxation": {"source": "a calculated one from the Alexandria database", "space_group": "Pnma", "cell": {"a": 8.1, "b": 3.957, "c": 13.511}, "sites": [["La", "4c", 0.0828, 0.25, 0.1735], ["Sc", "4c", 0.3392, 0.25, 0.9454], ["S", "4c", 0.1917, 0.25, 0.7827], ["S", "4c", 0.3422, 0.25, 0.5149], ["S", "4c", 0.4801, 0.25, 0.1137]]}}, "values": {"formation_energy_eV_per_atom": -2.36, "energy_above_hull_meV_per_atom": 33, "cohesive_energy_eV_per_atom": 5.72, "band_gap_eV": 0.54, "gap_is_direct": true, "least_direct_gap_eV": 0.54, "density_g_per_cm3": 4.29, "volume_Å3_per_atom": 21.69, "magnetic_order": "none", "dimensions_of_bonding": 3, "is_polar": false, "nearest_neighbours_Å": {"Sc–S": 2.5, "La–S": 2.98}, "neighbours": {"La": "9 S at 2.98 to 3.34 Å", "Sc": "6 S at 2.50 to 2.63 Å [ScS₆ octahedron, angles 81 to 100°]", "S1": "1 Sc at 2.50 Å and 4 La (2 at 3.04 and 2 at 3.08 Å)", "S2": "2 Sc at 2.63 Å (97° apart) and 3 La (2 at 2.98 and 1 at 3.21 Å)", "S3": "3 Sc (1 at 2.54 and 2 at 2.58 Å) and 2 La at 3.00 and 3.34 Å"}, "shortest_distances_of_other_pairs_Å": {"Sc–Sc": 3.59, "La–Sc": 3.72, "La–La": 3.95}, "lowest_mixture_of_other_formulas": [{"formula": "La3ScS6", "space_group": "Pnnm", "share_of_atoms": 0.667, "formation_energy_eV_per_atom": -2.453, "structure_is_by_analogy": true}, {"formula": "Sc2S3", "space_group": "Fddd", "share_of_atoms": 0.333, "formation_energy_eV_per_atom": -2.197, "structure_is_from": "the Materials Project"}], "energy_above_that_mixture_meV_per_atom": 8}, "notes_on_the_results": {"notes": ["With a gap as narrow as this crystal's, r²SCAN can put the wrong valley lowest, as it does in Ge.", "Through its 9 S, La shares faces with 4 La and 1 Sc, edges with 2 La and 4 Sc, and corners with 4 La and 5 Sc. Through its 6 S, Sc shares a face with 1 La, edges with 4 La and 4 Sc, and corners with 5 La.", "The crystal lies 33 meV per atom above another structure of this formula, one from the Materials Project in space group Pnma too but with its atoms arranged differently. That structure has a formation energy of −2.393 eV per atom and 22.9 Å³ per atom, and is listed with 20 atoms in its primitive cell. On its own mesh of k-points, that structure's gap is 2.1 eV in r²SCAN.", "No moments survive from a start with parallel spins.", "The band gap is direct, at Γ.", "At its size, the gap in r²SCAN is typically 20 to 40% too narrow, by our tests, and can be under half the real one."]}, "run_times": {"relaxation_and_ground_state": ["The learned potential PET-MAD, first guess at the structure, which DFT may not use (20 atoms): 18 s on 4 vCPUs (AMD EPYC).", "r²SCAN single point, 2 runs (20 atoms): 20 s (84 k-points) and 26 s (24 k-points, spin-polarised) on 4 vCPUs (AMD EPYC).", "r²SCAN single point (20 atoms, 128 k-points): 14 s on 16 vCPUs (AMD EPYC).", "r²SCAN relaxation (20 atoms, 48 k-points, 6 steps): 21 s on 16 vCPUs (AMD EPYC).", "r²SCAN single point with band energies (20 atoms, 60 k-points, bands at 90 k-points): 23 s on 16 vCPUs (AMD EPYC).", "r²SCAN single point with band energies (20 atoms, 60 k-points, bands at 4 k-points): 21 s on 4 vCPUs (AMD EPYC).", "Together these used 21 vCPU-minutes."]}}